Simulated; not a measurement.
{"formula": "La8Sb3PTe4", "space_group": "R-3m", "property": "Bader charges", "method": {"name": "r²SCAN+rVV10, with Bader's analysis of the density", "program": "our DFT code", "known_error": "In our tests on over 100 crystals, our DFT code's and VASP's mean charges of an element differed by 0.01 e in the median, and by about 0.3 e at most, in perchlorates, where our DFT code's match a calculation with all the electrons."}, "notes": ["A Bader charge is not an oxidation state: in a salt it's usually smaller, and in an alloy it also counts how the atoms share the space.", "Our own script averages the atoms' charges, and gives any maximum of the density on a bond between two like atoms of a non-metal or metalloid to those atoms.", "Electrons between the atoms, as in an electride, count as an atom's unless the density has a maximum there.", "The values leave out spin–orbit coupling."], "values": {"mean_charges_e": {"La": 1.57, "Sb": -1.7, "P": -1.9, "Te": -1.38}, "mean_basin_volumes_Å3": {"La": 24.4, "Sb": 43.2, "P": 35.4, "Te": 43.7}}, "structure": {"cell": {"a": 9.086, "c": 22.441}, "sites": [["La", "6c", 0, 0, 0.2474], ["La", "18h", 0.1596, 0.8404, 0.5772], ["Sb", "9d", 0.5, 0, 0.5], ["P", "3b", 0, 0, 0.5], ["Te", "3a", 0, 0, 0], ["Te", "9e", 0.5, 0, 0]], "relaxed_in": "r²SCAN+rVV10", "starting_structure": "a calculated one from the Alexandria database"}, "ground_state": {"method": "r²SCAN+rVV10", "program": "our DFT code", "energy_above_hull_meV_per_atom": 16, "magnetic_order": "none"}, "run_times": {"this_property": ["Our DFT code, r²SCAN+rVV10 single point with Bader charges (16 atoms, 432 k-points): 36 s on 16 vCPUs (AMD EPYC)."]}}